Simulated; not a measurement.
{"formula": "CsMnO4", "space_group": "Pnma", "property": "vacancy", "of": {"defect": "Cs vacancy", "charge": 0}, "method": {"name": "r²SCAN supercell, relaxed in a fixed cell", "program": "dft", "known_error": "In 25 pure metals the vacancy's energy was 0.3 eV from the measured one on average and up to 1.1 eV off, and five vacancies other than O's in compounds with a gap were 0.2 to 1.1 eV too low; no alloy or metallic compound was checked, and of magnetic compounds only two oxides, whose O vacancies were 0.3 and 0.9 eV too high."}, "notes": ["It is in a supercell of 96 atoms that repeats every 12.8 Å.", "In the compound the chemical potential of Cs is at most its element's, and wherever it is lower, the vacancy costs less by as much.", "Only the neutral defect was calculated, though in a crystal with a gap a charged one may cost less.", "The remaining notes are on the crystal's structure and ground state.", "The gap in r²SCAN is typically 20 to 30% too narrow, by our tests."], "caution": "Some of these results are doubtful; see the notes after them.", "structure": {"cell": {"a": 10.042, "b": 5.742, "c": 7.973}, "sites": [["Cs", "4c", 0.1954, 0.25, 0.1483], ["Mn", "4c", 0.04, 0.25, 0.7103], ["O", "4c", 0.126, 0.25, 0.5424], ["O", "4c", 0.3846, 0.25, 0.8312], ["O", "8d", 0.0751, 0.0238, 0.8184]], "relaxed_in": "r²SCAN", "starting_structure": "a measured one from the Crystallography Open Database"}, "values": {"formation_energy_with_its_atom_put_in_its_element_eV": 6.86, "the_same_with_no_atom_moved_eV": 6.92, "element_as": "bcc Cs (space group Im-3m)", "change_of_net_moment_muB": 1.0}, "ground_state": {"method": "r²SCAN", "program": "dft", "energy_above_hull_meV_per_atom": 0, "magnetic_order": "none"}, "notes_on_the_results": {"notes": ["Relaxing moves the nearest atoms: 12 O by between 0.06 Å inwards and 0.24 Å outwards.", "The crystal's gap in r²SCAN is 2.44 eV, and the vacancy leaves 1.0 empty states about 0.1 eV above the valence band.", "Many real oxides, nitrides and halides trap a hole on one or two anions beside a cation's vacancy, and a functional without exact exchange tends to spread it. So such a vacancy's empty levels may lie much deeper in the gap, and nothing here shows that it is a shallow acceptor.", "A learned potential (PET-OMat) gave DFT its first guess, and found no other low minimum by pushing the atoms around this vacancy."]}, "run_times": {"this_property": ["The learned potential PET-OMat, relaxations of a supercell with a vacancy (95 atoms, 1 defect position): 5.5 min on 16 vCPUs (AMD EPYC).", "r²SCAN relaxation in a fixed cell, 3 runs (4 k-points): from 50 s (95 atoms, 4 steps) to 67 s (95 atoms, spin-polarised, 4 steps) on 16 vCPUs (Intel Xeon), summing to 2.8 min.", "r²SCAN single point, 5 runs: from 76 s (95 atoms, 4 k-points, spin-polarised) to 3.9 min (95 atoms, 16 k-points, spin-polarised) on 16 vCPUs (Intel Xeon), summing to 9.6 min.", "r²SCAN single point, 2 runs (24 atoms): 17 s (16 k-points) and 35 s (64 k-points) on 4 vCPUs (Intel Xeon).", "Together these used 4.8 vCPU-hours.", "Its runs, timed or not, include those on the perfect crystal, but not any shared ones behind its element's energy."]}}